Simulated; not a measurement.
{"formula": "MgGaVO4", "space_group": "P4_1", "property": "relaxed structure and formation energy", "method": {"name": "r²SCAN+U (U = 1 eV on V)", "program": "dft", "known_error": "On oxides and halides with a U in our tests, it missed measured formation enthalpies by 0.03 eV per atom and volumes by 1% on average. Its competing phases and elements may have used any of our builds. Put on one zero, their energies agreed within 0.13 meV per atom in nine of ten, but about one magnetic run in fifty ended in another state."}, "notes": ["A learned potential took the relaxation's first steps, and DFT finished it. No distortion of lower symmetry was looked for, except any that an order of spins or orbitals brings, so the crystal may be unstable against one.", "The hull is built from a list of measured and predicted phases of these elements, in the same method. Most of those were relaxed by a learned potential and then loosely by DFT, which in a few left the potential's cell as it was.", "The energies of the metals with a U, and of O₂, F₂ and Cl₂, each have a shift that is fitted to measured formation enthalpies.", "A label such as O1 counts that element's sites, in the structure's order.", "The formation energy is relative to hcp Mg, α-Ga, V's fitted energy and O₂'s fitted energy.", "Its gap is called direct or indirect in the zone of the magnetic cell, which is twice as large as the crystal's primitive cell and folds its bands.", "In our tests on oxides, the gap in r²SCAN with a U missed measured ones by 0.5 eV on average, and was about as often too wide as too narrow.", "r²SCAN+U can choose the wrong magnetic order, or give one to a crystal that really has none.", "With a U, an order of the d orbitals can distort a crystal far more than it really does."], "caution": "Some of these results are doubtful; see the notes after them.", "values": {"formation_energy_eV_per_atom": -2.566, "energy_above_hull_meV_per_atom": 33, "band_gap_eV": 1.69, "gap_is_direct": false, "least_direct_gap_eV": 1.71, "density_g_per_cm3": 4.69, "volume_Å3_per_atom": 10.57, "magnetic_order": "antiferromagnetic", "kind_of_order_is_decided_in_this_method": true, "net_moment_μB_per_formula_unit": 0.0, "dimensions_of_bonding": 3, "is_polar": true, "nearest_neighbours_Å": {"Ga–O": 1.97, "Mg–O": 1.97, "V–O": 1.99}, "neighbours": {"Mg": "4 O (2 at 1.97 and 2 at 1.98 Å) [MgO₄ tetrahedron]", "Ga": "6 O at 1.97 to 2.03 Å [GaO₆ octahedron, angles 84 to 96°]", "V": "6 O at 1.99 to 2.08 Å [VO₆ octahedron, angles 83 to 97°]", "O1 and O2": "1 Mg at 1.97 Å, 2 Ga at 1.97 to 2.00 Å and 1 V at 2.02 to 2.07 Å", "O3 and O4": "1 Mg at 1.98 Å, 2 V at 1.99 to 2.08 Å and 1 Ga at 2.00 to 2.03 Å"}, "shortest_distances_of_other_pairs_Å": {"Ga–Ga": 2.94, "V–V": 2.95, "Ga–V": 2.97, "Mg–Ga": 3.44, "Mg–V": 3.45, "Mg–Mg": 3.61}, "lowest_mixture_of_other_formulas": [{"formula": "MgGa2O4", "space_group": "P4_122", "share_of_atoms": 0.5, "formation_energy_eV_per_atom": -2.477, "structure_is_from": "OQMD"}, {"formula": "MgV2O4", "space_group": "I4_1/a", "share_of_atoms": 0.5, "formation_energy_eV_per_atom": -2.7, "structure_is_from": "the Materials Project"}], "energy_above_that_mixture_meV_per_atom": 22}, "structure": {"cell": {"a": 5.97, "c": 8.302}, "sites": [["Mg", "4a", 0.2467, 0.2479, 0], ["Ga", "4a", 0.0012, 0.7533, 0.1239], ["V", "4a", 0.2525, 0.5005, 0.3765], ["O", "4a", 0.0207, 0.2431, 0.3871], ["O", "4a", 0.0246, 0.7503, 0.3639], ["O", "4a", 0.2374, 0.4808, 0.6152], ["O", "4a", 0.2521, 0.5248, 0.1318]], "relaxed_in": "r²SCAN+U (U = 1 eV on V)", "before_relaxation": {"source": "a calculated one from the Open Quantum Materials Database", "space_group": "P4_122", "cell": {"a": 5.973, "c": 8.372}, "sites": [["Mg", "4c", 0.2489, 0.2489, 0.375], ["Ga", "4a", 0, 0.2452, 0], ["V", "4b", 0.5, 0.2471, 0], ["O", "8d", 0.0177, 0.2453, 0.7618], ["O", "8d", 0.2451, 0.4795, 0.9913]]}}, "notes_on_the_results": {"notes": ["The crystal's relaxation began in space group P4_122 with 28 atoms in the primitive cell, and didn't keep that symmetry.", "Through its 4 O, Mg shares corners with 6 Ga and 6 V. Through its 6 O, Ga shares edges with 2 Ga and 4 V, and corners with 6 Mg. Through its 6 O, V shares edges with 4 Ga and 2 V, and corners with 6 Mg.", "The crystal lies 33 meV per atom above another structure of this formula, one from OQMD in space group P4_122. That structure has a formation energy of −2.599 eV per atom and 10.3 Å³ per atom, and is listed with 28 atoms in its primitive cell. On its own mesh of k-points, that structure's gap is 1.5 eV in r²SCAN+U (a full calculation may find another magnetic order, and a gap that differs by about 1 eV).", "Occupations of the d shells' natural orbitals, out of 1 for each spin, with U = 1 eV on V: V, majority 0.99, 0.97, 0.28, 0.23, 0.14 and minority 0.23, 0.21, 0.09, 0.07, 0.06.", "The electrons with a U may settle in several states, and this is the lowest that a search found in this cell. The orbitals with a U have less symmetry than the starting structure, and the atoms were free to follow."]}, "run_times": {"relaxation_and_ground_state": ["The learned potential PET-OMat, first guess at the structure, which DFT may not use (28 atoms): 12 s on 4 vCPUs (AMD EPYC).", "r²SCAN+U single point, 7 runs (28 atoms): from 12 s (36 k-points, light settings) to 33 s (36 k-points, spin-polarised) on 4 vCPUs (AMD EPYC), summing to 2.8 min.", "r²SCAN+U single point, 11 runs (spin-polarised, light settings): from 13 s to 21 s (both of those: 56 atoms, 3×3×3 k-mesh) on 16 vCPUs, summing to 3.3 min.", "r²SCAN+U search for the lowest filling of the orbitals, 3 runs (spin-polarised, light settings): from 28 s (56 atoms, 4 k-points) to 7.9 min (28 atoms, 8 k-points) on 4 vCPUs (AMD EPYC), summing to 10 min.", "r²SCAN+U relaxation, 6 runs (spin-polarised): from 14 s (28 atoms, 36 k-points, 2 steps) to 68 s (56 atoms, 96 k-points, 2 steps) on 16 vCPUs, summing to 3.7 min.", "r²SCAN+U single point with band energies, 2 runs (56 atoms, 96 k-points, spin-polarised): 54 s (bands at 9 k-points) and 2.3 min (bands at 33 k-points) on 16 vCPUs (AMD EPYC).", "Together these used 3.6 vCPU-hours."]}}